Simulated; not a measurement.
{"formula": "C28H32O4S2", "space_group": "P-1", "property": "orbital make-up of the electronic states", "method": {"name": "r²SCAN+rVV10, with Löwdin's projections of the states", "program": "our DFT code", "known_error": "In our tests on 61 crystals, our DFT code and VASP agreed within 0.05 eV on a centre and 1 point on a share nine times in ten, but another choice of orbitals often changes a share by 10 to 60% of itself, and typically moves a centre by 0.1 eV, or by 0.3 for an early metal's d and 0.7 for a metal's p."}, "notes": ["Our DFT code projects the states on free atoms' orbitals, made orthogonal by Löwdin's method, and our own script averages over energy, so counts and shares are approximate.", "A shell's centre is the mean energy of the middle 80% of its filled states, over all its element's atoms, and its marks are the means around their 10% and 90% points. Its count includes its share of the bonds, so a formally empty shell has one too.", "Energies are from the valence-band top, and states are counted down to −12 eV. A shell may have gaps between its marks, so its centre is a mean and needn't be a level. Weight in a distant band can pull a mark far out, and the centre too.", "The shares of the highest filled and the lowest empty state are means over any states that are degenerate with them. Those within 0.3 eV can differ, since a flatter band nearby can outweigh that state.", "The rest of the states lies in shells that aren't named, such as most elements' outer s, or in no orbital, as between the atoms."], "caution": "Some of these results are doubtful; see the notes after them.", "structure": {"cell": {"a": 5.986, "b": 6.898, "c": 14.555, "alpha": 92.18, "beta": 94.54, "gamma": 96.57}, "sites": [["C", "2i", 0.0027, 0.0535, 0.1634], ["C", "2i", -0.0007, 0.7295, 0.8138], ["C", "2i", 0.0548, 0.3932, 0.6429], ["C", "2i", 0.1441, 0.5547, 0.4071], ["C", "2i", 0.1733, 0.7784, 0.0887], ["C", "2i", 0.1841, 0.703, 0.7487], ["C", "2i", 0.1883, 0.9992, 0.1053], ["C", "2i", 0.1995, 0.5001, 0.7112], ["C", "2i", 0.2834, 0.6681, 0.4717], ["C", "2i", 0.3595, 0.7125, 0.0341], ["C", "2i", 0.3789, 0.2186, 0.6945], ["C", "2i", 0.3819, 0.3964, 0.7398], ["C", "2i", 0.3774, 0.2898, 0.4179], ["C", "2i", 0.4738, 0.5925, 0.5126], ["H", "2i", 0.0191, 0.9797, 0.2285], ["H", "2i", 0.0081, 0.7249, 0.0529], ["H", "2i", 0.0283, 0.6497, 0.8765], ["H", "2i", 0.1621, 0.0069, 0.8709], ["H", "2i", 0.165, 0.3317, 0.2196], ["H", "2i", 0.1608, 0.7978, 0.6911], ["H", "2i", 0.1799, 0.0699, 0.0391], ["H", "2i", 0.1753, 0.7105, 0.1557], ["H", "2i", 0.2532, 0.8159, 0.4896], ["H", "2i", 0.3479, 0.757, 0.785], ["H", "2i", 0.3535, 0.0535, 0.1408], ["H", "2i", 0.338, 0.5541, 0.0216], ["H", "2i", 0.3611, 0.779, 0.9671], ["H", "2i", 0.4979, 0.1126, 0.7015], ["H", "2i", 0.5126, 0.4544, 0.7926], ["H", "2i", 0.4744, 0.2462, 0.9291], ["O", "2i", 0.189, 0.3703, 0.3842], ["O", "2i", 0.4019, 0.1283, 0.3875], ["S", "2i", 0.151, 0.1716, 0.6158]], "relaxed_in": "r²SCAN+rVV10", "starting_structure": "a measured one from the Crystallography Open Database"}, "values": {"filled_shells": {"C 2p": {"electrons_per_atom": 2.8, "centre_eV": -5.53, "lower_mark_eV": -9.5, "upper_mark_eV": -2.4}, "H 1s": {"electrons_per_atom": 0.7, "centre_eV": -5.79, "lower_mark_eV": -10.4, "upper_mark_eV": -3.2}, "O 2p": {"electrons_per_atom": 4.2, "centre_eV": -5.13, "lower_mark_eV": -8.5, "upper_mark_eV": -2.4}, "S 3p": {"electrons_per_atom": 3.7, "centre_eV": -4.26, "lower_mark_eV": -7.8, "upper_mark_eV": -1.7}}, "shares_within_0.3_eV_of_the_valence_band_top_percent": {"C 2p": 87, "O 2p": 9, "S 3p": 2, "H 1s": 1, "the rest": 1}, "shares_within_0.3_eV_of_the_conduction_band_bottom_percent": {"C 2p": 74, "O 2p": 18, "S 3p": 5, "H 1s": 1, "the rest": 3}, "shares_of_the_highest_filled_state_percent": {"C 2p": 87, "O 2p": 9, "S 3p": 2, "the rest": 1}, "shares_of_the_lowest_empty_state_percent": {"C 2p": 71, "O 2p": 16, "S 3p": 9, "the rest": 3}}, "ground_state": {"method": "r²SCAN+rVV10", "program": "our DFT code", "energy_above_hull_meV_per_atom": 144, "magnetic_order": "none"}, "notes_on_the_results": {"notes": ["What a shell has below the lowest energy that is counted, as in the 2s bands of N, O and F, is left out, so its count can be short. That limit may run through a band here, so the marks and centres of H 1s may depend on it.", "The remaining notes are on the crystal's structure and ground state.", "Its volume ends 7% smaller than in the measured structure from which it began. The calculation leaves out thermal and zero-point expansion.", "In our tests on crystals of molecules, so narrow a gap in r²SCAN+rVV10 was typically 25 to 40% narrower than HSE06's, which may itself be too narrow."]}, "run_times": {"this_property": ["Our DFT code, r²SCAN+rVV10 single point with density of states (66 atoms, 60 k-points, 320-point k-mesh for the density of states): 3.5 min on 16 vCPUs (Intel Xeon)."]}}